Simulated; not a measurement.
{"film": "amorphous In₂O₃ (in cells of 150 atoms)", "defect": "a proton", "series": "Protons in whole cells of amorphous oxides, from film to film", "method": "Plane-wave PAW DFT in our DFT code, at the one k-point (¼, ¼, ¼) and at the film's own fixed lattice. r²SCAN found the structures, with the middle of a smooth cutoff at 330 eV in the searches and then at 540 eV. HSE06, DD-PBE0 and HISS are single points at those structures, at 510 eV. DD-PBE0 has 1/ε∞ = 0.238 of exact exchange, by the film's calculated ε∞, and HISS is a double range-separated hybrid. An even number of electrons was relaxed without spin, and then tested for a lower magnetic state in r²SCAN, but not in the hybrids. \"HSE06, relaxed\" has each structure converged again in HSE06. The search alone was at the k-point (½, ½, ½). A site is named by the metals about its O in the perfect film. The proton was relaxed from three starts on every O, and from more on the lower ones, with no anneal of the film. The hydride was relaxed in holes throughout the cell, and again about the lowest. A minimum or a hop wasn't kept if its atoms that move over 0.5 Å are 20 or more, and form a chain across the cell, and so join their own images. A glass can relax for good when it's disturbed. So at low or limiting minima the defect was undone and the film relaxed, and any gain of over 0.05 eV was added back there, and at each minimum that is nearer to that film than to the first. That test can miss a gain, so a low site may still owe some of its depth to one. It can also find a gain that a form hadn't taken, which puts that form too high. At −1, H was also searched throughout the cell as a hydroxyl beside two electrons that metals trap, mostly by drawing two metals together as the O between them made way, or by making room for a lone pair on any Sn, Sb or Ge. That search was at (¼, ¼, ¼), and passed over any form whose undoing left the glass itself lower. Each such form has its own correction for images. It had no hops, so how fast it arises is unknown. The table's energies are r²SCAN single points at 540 eV on the search's structures. An O's lowest minimum may also be one that the search for hops came upon, and the low sites were searched hardest. The cell's lowest were relaxed again at 540 eV. A linear fit of ours, of the hybrids' energies to interatomic distances, then picked any further minima of charge +1 that a hybrid might put under the lowest, and up to three of those were converged too. One was passed over if it lay in another relaxed film, or if its own or a neighbour's undoing showed a gain in r²SCAN, or by that fit one of over half its depth in a hybrid. No value is the fit's. A formation energy has the Fermi level at the same method's conduction edge, with the atoms at rest, counts O from ½O₂ and H from ½H₂, and has Kumagai and Oba's correction for a charge's images, as the mean over the cell's converged structures at that charge. The level is the Fermi level at which the lowest forms that were found at the two charges tie, wherever they lie in the cell. It's counted from that edge, so one in the gap is negative. Lengths, charges and harmonic wavenumbers are r²SCAN's. A metal counts as bonded to O and to H within 2.65 and 2.45 Å for In. A bond to O is broken or made if it passes that by 0.15 Å on both sides.", "film's_making": "The film is modelled by 6 cubic and periodic cells of 150 atoms, with no surface and no hydrogen of their own. They're fully oxidised (In at +3), so no cation dopes them, and they have no carriers. A learned potential cooled each from a melt, at 30 K/ps from 1,900 to 700 K, at no pressure. 6 more of this film's cells were dropped for beginning to crystallise. r²SCAN relaxed the cells to zero pressure, though a cube keeps a shear stress, mostly of 1 to 2 GPa, and aged them: it put a vacancy (neutral, and +2) or a proton at each O, or a hydride beside each metal atom, relaxed, undid that and relaxed again, and kept forms that were over 0.04 eV lower with no O–O or metal–metal bond. A wider search can still find lower ones. A sputtered or ALD film isn't made so, and its structure may differ.", "known_errors": "The following tests are of the same methods in amorphous In–Ga–Zn oxides, and not in this film. In six cells of different compositions, r²SCAN's search for the proton went on with more starts at every O and about 70% more hops, which lowered the lowest site in one, by 0.06 eV. An anneal by a learned potential, of 32 ps at up to 900 K, then led to a deeper site in two, by 0.12 and 0.18 eV (9 and 15% of the long-range barrier), or in all six, by up to 0.5, if changes that span the cell count. None of those cells was of lowered density. Some of a site's depth in a hybrid may be a gain of the film's that r²SCAN lacks. The remaining tests were of defects at single sites in such films. Forms in five compositions were relaxed again in cells eight times as large, in r²SCAN at the lower cutoff and with no new search. Some bare vacancies then gave their electrons to the band, and fell by 0.4 to 1.5 eV (30% of r²SCAN's gap or more), so the small cell can hold forms that a film wouldn't. They were all three neutral ones whose filled level lay within 0.3 eV of the conduction edge, three of 13 from there to 0.7, and seven of nine at +1 within 0.6, but none of 13 deeper forms. With electrons kept at the defect, 39 levels moved by 0.05 eV (root mean square; 4% of that gap), and 81 formation energies by 0.06, but 20 others, in which more than five atoms move over 0.5 Å, by 0.18 (15%). At the same structures, 16 r²SCAN levels differed in VASP by 0.04 eV, and 40 formation energies by 0.07 (root mean squares; 3 and 5% of the gap). From each method's conduction edge, 29 levels lay on average 0.57 eV higher in r²SCAN than in the RPA with G₀W₀'s edge, and 0.40 higher in HSE06 (19 and 14% of G₀W₀'s gap). DD-PBE0's and HISS's differed from the RPA's by 2 and 5% of it (root mean squares), though their gaps are 17% wider. Those tests were made before the hydroxyl was searched at −1. With about twice the starts its energy stayed within 0.05 eV at 17 of 24 sites, fell at six, by up to 0.3 eV (about 25% of r²SCAN's gap), and rose at one, by 0.4. A site then also starts from the whole cell's other minima, which lowered about one in eight, by a median of 0.3 eV and up to 1.2. Others may be missed by as much. In cells eight times as large, 20 forms with two electrons trapped beside one H were relaxed again too. Five of the nine whose filled level lay over r²SCAN's conduction edge or within 0.3 eV of it gave them to the band, but none of 11 deeper ones. With their electrons kept, their levels moved by 0.05 eV (root mean square; 3% of r²SCAN's gap). With the hydroxyl, 13 r²SCAN levels differed in VASP by 0.02 eV (2% of the gap), and 11 lay on average 0.57 eV over the RPA's, HSE06's 0.36 over, DD-PBE0's 0.04 under and HISS's 0.06 over (19, 12, 1 and 2% of G₀W₀'s gap). The correction for images puts its whole charge at the H, which by a model of two point charges lowers its level by about 0.02 eV.", "lab_check": "Nothing that this method gives for defects in this film has been checked against measurements. Against six measured amorphous oxides with Sn or Mg, HSE06's gaps were on average 31% too narrow, and HISS's and DD-PBE0's 12 and 15% off (root mean squares). What follows is of the same method in oxides of In, Ga and Zn alone. We found no measured thermodynamic level or formation energy of this defect in an amorphous film, so those and their trends with composition are unchecked. r²SCAN and HSE06 make H a shallow donor in crystalline ZnO, In₂O₃ and β-Ga₂O₃, as H or muonium is observed to be, while DD-PBE0 and HISS put its (+1/−1) level 0.3 eV under β-Ga₂O₃'s conduction edge. In dense amorphous InGaZnO₄ each method makes the lowest H⁺ stabler than the lowest H⁻ up to the conduction edge, in all eight cells, and in HSE06 no neutral atom was stable at any of 58 sites, as measured carriers and muons imply. A hydroxyl beside two trapped electrons, which was searched after that check, is stabler than the cell's lowest H⁺ at the edge in one of them in DD-PBE0 and HISS, and in none in r²SCAN or HSE06. With no bar set, H⁻'s filled level there (at the 50 or so sites where it stood out from the valence band) was on average 27% shallower in HSE06 than a measured state that grows with H but may be OH's, and 3 to 6% deeper in HISS and DD-PBE0. Five of hydrogen's harmonic wavenumbers in crystalline ZnO and In₂O₃ were 5.3% from measured ones in r²SCAN (root mean square, with the stretches' anharmonicity taken out), which just misses our bar of 5%. HSE06's gap of amorphous InGaZnO₄ is 21% under measured ones, and DD-PBE0's and HISS's are 8 to 9% over.", "cell": {"name": "cell 5", "atoms": "In60 O90", "side_Å": 12.49, "film's_density_g/cm³": 7.01, "defects_per_cm³": "5e+20"}, "table_in_r²SCAN": {"columns": "the O and its metals; and at its lowest minimum, H's distances to that O and to the next in Å, the furthest move of an atom of the film in Å, and the energy. Energies are in eV, over the table's lowest.", "rows": ["60 In4 0.988 1.59 0.5 0.80", "61 In4 1.015 1.62 1.4 0.48", "62 In4 0.992 1.67 0.5 0.99", "63 In4 1.004 1.77 0.8 1.45", "64 In4 0.973 2.27 0.6 1.07", "65 In4 0.977 2.03 0.3 1.11", "66 In4 0.989 1.79 0.5 0.70", "67 In3 0.991 1.67 0.5 0.83", "68 In4 0.980 1.93 0.4 1.07", "69 In4 1.046 1.52 0.5 1.07", "70 In4 0.992 1.65 0.5 0.37", "71 In4 1.014 1.52 0.5 0.40", "72 In4 1.031 1.49 0.6 0.53", "74 In3 1.049 1.53 0.7 0.50", "75 In4 0.984 2.13 0.5 0.79", "76 In3 0.980 2.12 0.2 0.19", "77 In4 1.042 1.45 0.6 0.52", "78 In4 0.998 1.65 0.6 0.85", "79 In4 1.013 1.70 0.5 0.94", "80 In4 1.021 1.54 0.4 0.40", "81 In4 0.996 1.58 0.5 0.78", "82 In4 0.981 2.05 0.6 1.83", "83 In4 1.013 1.59 0.6 1.46", "84 In3 1.027 1.62 0.3 0.96", "85 In4 0.981 1.88 0.4 1.20", "86 In4 0.994 1.73 0.5 1.26", "87 In3 0.976 2.10 0.2 0.80", "88 In4 1.005 1.58 0.6 1.19", "89 In4 0.994 1.67 0.3 0.85", "90 In4 1.022 1.53 0.5 1.11", "91 In4 1.018 1.52 0.5 0.62", "92 In4 1.009 1.53 0.5 0.44", "93 In4 1.013 1.61 0.7 0.91", "94 In4 0.968 2.11 0.3 0.26", "95 In4 1.006 1.66 0.6 0.68", "96 In4 1.042 1.55 0.9 0.76", "97 In3 1.004 1.62 0.4 0.77", "98 In4 0.998 1.72 1.0 1.05", "99 In4 0.994 1.76 0.7 0.64", "100 In4 1.025 1.51 1.0 0.92", "101 In4 0.968 2.15 0.9 0.90", "102 In4 0.993 1.64 0.8 1.18", "103 In4 0.983 2.08 0.6 0.93", "104 In3 0.995 1.77 0.6 0.26", "105 In4 0.975 2.32 0.6 1.53", "106 In4 0.977 2.18 0.5 0.79", "107 In3 0.979 2.00 0.3 0.26", "108 In4 0.979 1.89 0.6 1.18", "109 In4 0.973 2.14 0.8 0.36", "110 In4 1.009 1.52 0.5 0.81", "111 In3 0.970 2.27 0.7 0.89", "112 In4 0.984 1.80 0.4 1.05", "113 In4 0.980 1.84 0.3 1.24", "114 In4 0.983 1.86 0.4 0.77", "115 In4 0.992 1.70 0.6 0.38", "116 In4 1.008 1.54 0.3 1.13", "118 In4 1.010 1.75 0.6 0.86", "119 In4 0.978 1.83 0.3 0.70", "120 In4 1.032 1.54 0.6 1.28", "121 In3 0.981 1.97 0.5 0.63", "122 In3 1.008 1.66 0.3 0.33", "123 In4 1.037 1.54 0.7 1.22", "124 In3 0.974 2.45 0.7 0.84", "125 In4 0.988 1.89 0.3 0.67", "126 In3 0.973 2.08 0.3 0.25", "127 In5 1.021 1.63 0.9 0.90", "128 In4 0.976 2.19 0.8 0.87", "129 In3 1.005 1.60 0.4 0.64", "130 In3 1.017 1.59 0.4 0.42", "131 In3 0.975 1.94 0.7 0.44", "132 In3 0.968 2.17 0.7 0.00", "133 In4 1.011 1.60 0.5 1.04", "134 In4 0.994 1.62 0.5 0.73", "135 In4 0.986 1.80 0.4 0.95", "137 In4 1.086 1.41 0.7 0.80", "138 In4 0.991 1.84 0.7 0.81", "139 In4 0.973 2.07 0.8 0.77", "140 In4 0.987 1.73 0.7 0.63", "141 In4 0.986 1.88 0.3 0.87", "142 In4 1.014 1.62 1.3 0.49", "143 In3 0.983 2.01 0.2 0.19", "144 In4 1.003 1.72 0.5 1.37", "145 In4 0.967 2.50 0.6 1.51", "146 In4 0.973 1.91 0.5 1.32", "147 In4 0.984 1.97 0.6 0.54", "148 In4 0.969 2.27 0.3 0.93", "149 In4 0.976 2.01 0.3 0.98"], "mean_eV": 0.82, "standard_deviation_eV": 0.35, "mean_by_metals_eV": {"In3": "0.51 at 18 sites", "In4": "0.90 at 68 sites"}}, "O_on_which_no_minimum_was_kept": {"In4": 3}, "cell's_gap_eV": {"r²SCAN": 0.99, "HSE06": 1.89, "DD-PBE0": 2.47, "HISS": 2.83, "HSE06, relaxed": 1.95}, "lowest_at_charge_+1": [{"site": "O 132 (In3)", "its_metals_in_the_perfect_film_(and_how_many_O_each_has)": "In at 2.07 Å (5 O), In at 2.13 Å (6 O), In at 2.15 Å (5 O)", "hydrogen_is": "a hydroxyl", "hydrogen": [{"nearest_O_Å": 0.968, "next_O_Å": 2.17, "between_those_O_Å": 2.81, "nearest_O's_metals": "In at 2.15 Å (5 O), In at 2.21 Å (6 O)", "Bader_charge_e": 0.58}], "H's_wavenumbers_cm⁻¹": [3695, 842, 598], "film's_change": {"furthest_move": "In by 0.70 Å", "move_over_0.5_Å": "1 In", "bonds_broken": "1 In–O", "bonds_made": "1 In–O"}, "atoms_within_3.5_Å_xyz": "H 0.00 0.00 0.00; O -0.39 -0.33 0.82; O 1.37 1.68 -0.08; O 0.39 -0.63 -2.23; In 1.33 -1.31 1.80; In -2.25 -1.36 0.50; In 0.84 1.63 -2.06; In 0.48 2.24 1.64; O 2.58 -1.19 0.11; In 1.49 -2.19 -1.32; O -1.35 1.62 -2.24; O -1.48 2.69 0.79; O 0.44 -3.10 0.54; O 1.56 0.60 2.72; In -1.89 -0.63 -2.50; O -3.11 0.04 -0.86; O -1.98 -2.60 -1.10", "formation_energy_eV": {"r²SCAN": -1.66, "HSE06": -1.56, "DD-PBE0": -1.3, "HISS": -1.2, "HSE06, relaxed": -1.51}}, {"site": "O 132 (In3)", "its_metals_in_the_perfect_film_(and_how_many_O_each_has)": "In at 2.07 Å (5 O), In at 2.13 Å (6 O), In at 2.15 Å (5 O)", "hydrogen_is": "a hydroxyl", "hydrogen": [{"nearest_O_Å": 0.97, "next_O_Å": 2.19, "between_those_O_Å": 2.73, "nearest_O's_metals": "In at 2.17 Å (6 O), In at 2.25 Å (6 O), In at 2.50 Å (6 O)", "Bader_charge_e": 0.58}], "H's_wavenumbers_cm⁻¹": [3676, 796, 760], "film's_change": {"furthest_move": "In by 0.75 Å", "move_over_0.5_Å": "2 In and 2 O", "bonds_broken": "2 In–O", "bonds_made": "3 In–O"}, "atoms_within_3.5_Å_xyz": "H 0.00 0.00 0.00; O -0.45 -0.13 0.85; O 1.30 1.77 -0.06; O 0.40 -0.56 -2.20; In 1.15 -1.36 1.85; In -2.13 -1.48 0.64; In 0.30 2.12 1.65; In 0.77 1.67 -2.04; O 2.41 -1.37 0.23; O -0.17 -2.89 0.92; O -1.41 1.62 -2.19; In -1.88 -0.67 -2.41; O -3.08 0.00 -0.73; O 1.44 0.56 2.77; In 1.93 -1.93 -1.69; O -1.64 2.70 0.87", "formation_energy_eV": {"r²SCAN": -1.57, "HSE06": -1.48, "DD-PBE0": -1.22, "HISS": -1.13, "HSE06, relaxed": -1.44}}], "lowest_H⁻_at_charge_−1,_from_162_starts": [{"hydrogen_is": "H on metal", "hydrogen": [{"nearest_O_Å": 2.51, "its_metals": "In at 1.85 Å (5 O), In at 1.94 Å (5 O)", "Bader_charge_e": -0.42}], "H's_wavenumbers_cm⁻¹": [1454, 1071, 723], "film's_change": {"furthest_move": "O by 0.36 Å", "bonds_broken": "1 In–O"}, "atoms_within_3.5_Å_xyz": "H 0.00 0.00 0.00; In 0.13 -1.13 -1.46; In -1.59 -0.36 1.04; O 0.21 1.80 -1.73; O -0.03 -0.91 2.37; O -2.04 -1.00 -1.16; O -1.29 1.77 1.34; O 0.85 -2.53 0.02; O 2.34 1.33 0.70; O 2.29 -0.69 -1.74; In 1.85 0.16 2.44; In -1.24 2.81 -0.45; In 2.32 1.55 -1.45; O -0.39 -0.29 -3.34", "formation_energy_eV": {"r²SCAN": 1.7, "HSE06": 1.57, "DD-PBE0": 1.31, "HISS": 1.12, "HSE06, relaxed": 1.54}}, {"hydrogen_is": "H on metal", "hydrogen": [{"nearest_O_Å": 2.316, "its_metals": "In at 1.79 Å (5 O), In at 1.90 Å (5 O)", "Bader_charge_e": -0.39}], "H's_wavenumbers_cm⁻¹": [1653, 1156, 573], "film's_change": {"furthest_move": "In by 0.70 Å", "move_over_0.5_Å": "1 In and 1 O", "bonds_broken": "2 In–O", "bonds_made": "3 In–O"}, "atoms_within_3.5_Å_xyz": "H 0.00 0.00 0.00; In -1.29 -1.03 0.69; In 0.44 1.60 0.92; O -1.03 -0.56 -2.00; O 0.58 2.08 -1.26; O -0.55 0.40 2.49; O 2.31 0.75 1.02; O 1.69 -1.65 -1.42; O 0.25 -2.52 1.27; O -2.73 0.70 0.90; In 0.41 0.62 -2.90; In 3.03 -0.37 -0.52; O -0.81 3.28 0.90; O -2.18 -2.71 -0.28", "formation_energy_eV": {"r²SCAN": 1.79, "HSE06": 1.58, "DD-PBE0": 1.33, "HISS": 1.09, "HSE06, relaxed": 1.54}}], "level_(+1/−1)_with_H⁻_alone_at_−1,_from_the_conduction_edge_eV": {"r²SCAN": 1.68, "HSE06": 1.56, "DD-PBE0": 1.31, "HISS": 1.15, "HSE06, relaxed": 1.52}, "methods_agree_on_its_sign": true, "lowest_hydroxyls_beside_two_trapped_electrons_at_charge_−1,_from_322_starts": [{"hydrogen_is": "a hydroxyl", "hydrogen": [{"nearest_O_Å": 0.999, "next_O_Å": 1.65, "between_those_O_Å": 2.64, "nearest_O's_metals": "In at 2.23 Å (6 O), In at 2.24 Å (6 O), In at 2.25 Å (6 O)", "Bader_charge_e": 0.61}], "trapped_electrons": {"of_the_highest_filled_level": "In with 5 O has 19% (and gains 0.58 e), In with 4 O has 16% (and gains 0.52 e)", "closest_of_those_metals": "In–In at 2.92 Å, against 3.61 in the perfect film"}, "H's_wavenumbers_cm⁻¹": [3013, 1232, 930], "film's_change": {"furthest_move": "O by 2.09 Å", "move_over_0.5_Å": "4 O and 1 In", "bonds_broken": "5 In–O", "bonds_made": "4 In–O"}, "atoms_within_3.5_Å_xyz": "H 0.00 0.00 0.00; O 0.31 0.84 -0.44; O -0.56 -1.43 0.61; In -0.78 0.56 -2.37; In 1.12 -1.36 1.94; In 2.52 0.87 -0.01; In -2.51 -0.64 0.71; O 2.29 -1.47 0.03; O 0.28 -1.43 -2.37; In -0.53 2.89 -0.09; In -0.21 -2.89 -0.84; O -2.62 -0.63 -1.47; O 2.33 0.48 2.06; O -1.97 -0.01 2.66; O -2.08 2.18 -1.44; O 2.73 0.26 -2.06", "formation_energy_eV": {"r²SCAN": 1.51, "HSE06": 1.2, "DD-PBE0": 0.95, "HISS": 0.78, "HSE06, relaxed": 1.16}, "notes": ["Here, in r²SCAN, the highest filled level lies over the conduction edge or within 0.3 eV of it, so in a larger cell the band may take its electrons."]}], "that_level_with_the_lower_of_H⁻_and_a_hydroxyl_beside_two_trapped_electrons_eV": {"r²SCAN": 1.58, "HSE06": 1.38, "DD-PBE0": 1.12, "HISS": 0.99, "HSE06, relaxed": 1.33}, "methods_agree_on_that_one's_sign": true, "note_on_it": "In r²SCAN it rests on a shallow trap, whose electrons the band may take in a larger cell.", "notes": ["The defect was undone at 70 minima of charge +1, and the film gained under 0.05 eV at each."], "run_times": ["rough r²SCAN relaxations of a search, in our DFT code, 161 runs (150 to 151 atoms): 38 to 2,322 s each on 4 vCPUs (AMD EPYC, Intel Xeon).", "r²SCAN single points at the search's sites, with the search for lower states, in our DFT code, 4 runs (151 atoms): 60 to 78 s each on one H100.", "r²SCAN relaxation and single point, in our DFT code, 11 runs (150 to 151 atoms): 117 to 493 s each on 8 vCPUs (AMD EPYC, Intel Xeon).", "single points in HSE06, DD-PBE0, HISS, with the search for lower states, in our DFT code, 24 runs (150 to 151 atoms): 34 to 65 s each on one H100.", "HSE06 relaxation and single point, in our DFT code, 11 runs (150 to 151 atoms): 19 to 28 s each on one H100.", "single points in r²SCAN, HSE06, DD-PBE0, HISS, with the search for lower states, in our DFT code (150 atoms): 1,859 s on 32 vCPUs (AMD EPYC).", "single points in HSE06, with the search for lower states, in our DFT code (150 atoms): 947 s on 32 vCPUs (AMD EPYC).", "the whole cell's rough r²SCAN force constants, by finite differences, in our DFT code, 19 runs (151 atoms): 97 to 150 s each on one H100.", "r²SCAN saddle search and single point, in our DFT code, 13 runs (151 atoms): 149 to 727 s each on 8 vCPUs (AMD EPYC, Intel Xeon).", "HSE06 saddle search and single point, in our DFT code, 12 runs (151 atoms): 25 to 59 s each on one H100.", "the molecule H₂ in each method, in our DFT code (2 atoms): 105 s on 8 vCPUs (AMD EPYC).", "r²SCAN force constants by finite differences, in our DFT code, 9 runs (151 atoms): 236 to 813 s each on 8 vCPUs (AMD EPYC, Intel Xeon)."]}